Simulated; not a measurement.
{"step": "MoCp(CO)2(NO)* → Mo(cyclo[CCHCHCHCH])(CO)2(NO)* + H*", "covered_by": "CO*, 16 in the cell, or 9.1 a nm²", "abbreviations": {"Cp": "cyclopentadienyl, C5H5"}, "face": "Mo(110)", "about": "Part of a network of reactions for the thermal atomic layer deposition of Mo on itself. The slab was cut from the crystal at rev-vdW-DF2's lattice (a = 3.149 Å), and is 6.7 Å thick, with its lowest 50% of atoms held. In rev-vdW-DF2's tests of this slab with Cl, CO and an adatom, a finer k-mesh than the energies' moved an energy of adsorption by up to 0.03 eV (1.5%), a wider cell (where the site was the same) by 0.02 eV (0.8%), and more held layers by 0.02 eV (0.9%), where the percentages are of those energies' mean size. ", "method": "Plane-wave PAW DFT in our DFT code. rev-vdW-DF2 made the structures and vibrations, from starts that learned potentials proposed, and r²SCAN+rVV10, optB88-vdW and RPBE are single points on those structures. optB88-vdW is close kin to rev-vdW-DF2, so their agreement shows little. RPBE has no dispersion, so it binds large fragments too weakly, to the slab and to each other. A star marks what is adsorbed. Energies are electronic, with no zero-point energy unless they say so. PET-MAD ran with D3 dispersion. The slab is Mo100, with its lowest 50 atoms held, in a cell of 1.75 nm² by 25 Å, with a dipole correction. Its k-mesh is 2×2 shifted for structures and 3×3 for energies, which are extrapolated from a Gaussian smearing of 0.2 eV. Each energy had a search for lower electronic states. rev-vdW-DF2's also tested for a magnet, and the other methods have spin only where it found one. In a bond or a structure the slab's atoms are marked (s) and the layer's (l), and z is from the slab's highest atom under the layer alone. Atoms count as bonded within 1.22 times the sum of their covalent radii plus 0.1 Å, and hollows of different stacking aren't told apart. Wavenumbers are with the slab held still, so by the reduced mass the stretch of a bond to one of its atoms is too low, by up to about half where that atom is much the lighter. The layer is held still too, so the stretch of a heavy atom's bond to one of its light atoms can be several times too low. The layer's copies are spectators, and whatever the equation names is added to them. Every structure has that same count, which stay whole on the slab but are arranged anew, and its energy is taken against the layer alone, as its own search arranged it, which needn't be the lowest way. What is added can squeeze the spectators into the rest of a small cell, which can cost more than on a wide face at this coverage. Only a metal atom that is added, bare or in a complex, may bond to spectators, and not if one of its ligands is their like. Any other bond to one counts as another species, and so as another step. Whether such a layer would form, or last at a process's temperature, isn't tested here. Each reactant and product is at its lowest found, in a cell of its own with the whole layer. But MoCp(CO)2(NO)* was sought by landing the free molecule, so a lower form may lie behind a barrier. A path may pass through such a form, and the values still count from the given one.", "the_layer_alone_in_rev-vdW-DF2": {"copies_by_their_bonds": {"C to 1 Mo": 5, "C to 3 Mo": 4, "C to 2 Mo": 3, "C to 2 Mo; O to 1 Mo": 2, "C to 3 Mo; O to 1 Mo": 1, "C to 4 Mo; O to 2 Mo": 1}}, "search": "The learned potential PET-MAD began 18 scans and 40 guesses with the bonds half made, tried tops in 112 further arrangements of the spectators, and refined the lowest. DFT tried 2 of its lowest paths, and a lower one may exist. Moves between sites, of the spectators too, are taken to be faster than the step.", "known_errors": ["Against 15 barriers of small molecules on Ru, Rh, Ir and NiAl, derived from measurements (three are those of functionals that match molecular beams, one of them RPBE), the mean absolute error was 0.41 eV (46% of the mean size) in rev-vdW-DF2, 0.50 (55%) in r²SCAN+rVV10, 0.35 (39%) in optB88-vdW and 0.16 (18%) in RPBE. On average rev-vdW-DF2 put the 7 from the gas 0.56 eV (77%) too low, the 5 splittings on the surface 0.29 eV (31%) too low and the 3 recombinations 0.28 eV (22%) too high. In rev-vdW-DF2, 29 differences between them of over 0.2 eV (0.87 on average) were 58% off, and 86% had the right sign. So rev-vdW-DF2 missed our pass mark (0.2 eV and 25%, with differences under 50% off and 85% right in sign). RPBE met it. Trends between faces are barely tested. No measured case had a halogen, a precursor or a large ligand, or was on Mo or a silicide.", "In all 26 whole reactions that were checked against tabulated enthalpies (of metal halides, carbonyls and RuO₄), all four methods put the way from the gaseous precursor to the film too far uphill, by a mean 1.6 to 1.9 eV a molecule (47% to 57% of the mean size). Their spread doesn't show this error, and how it's shared among the steps is unknown.", "That check is of clean faces. Among spectators only two values were checked, water's binding among O on Ru and CO's barrier to burning among O on Rh (with 0.44 of a layer, against the measured 0.5), and the mean absolute error was 0.18 eV (20% of the mean size) in rev-vdW-DF2, 0.33 (37%) in r²SCAN+rVV10, 0.18 (21%) in optB88-vdW and 0.27 (30%) in RPBE. These are too few for a pass.", "A lower arrangement may exist. A fragment that is no step's reactant has seldom had such a start.", "Of 161 random states and tops on covered faces, a search twice as long from another seed found one lower by over 0.1 eV for 29 (18%), by 1.12 eV at most, and only a higher one for 25. It found one for 1 of the 2 that had none.", "In 14 random cases with no spin in the narrower cells, VASP's r²SCAN+rVV10 gave the saddles' heights over their two ends within 0.008 eV of this program's on average (1.0% of their mean size), and 0.04 eV at worst."], "outcome": "The top is a saddle that was converged on DFT's forces, with a negative curvature along its mode. DFT relaxations from its two sides gave the structures before and after it. Those could stop at 0.05 eV/Å, so either may be a shelf and no true minimum.", "top_above_the_reactants_eV": {"covered": {"rev-vdW-DF2": 2.71, "r²SCAN+rVV10": 2.71, "optB88-vdW": 2.93, "RPBE": 3.37, "range": "0.66 eV, 23% of their mean size (0.22 eV without RPBE)"}, "clean": {"rev-vdW-DF2": 2.0, "r²SCAN+rVV10": 2.06, "optB88-vdW": 2.04, "RPBE": 2.31}}, "top_above_the_free_molecule_eV": {"covered": {"rev-vdW-DF2": -2.3, "r²SCAN+rVV10": -2.9, "optB88-vdW": -2.02, "RPBE": 1.97, "range": "4.87 eV, 212% of their mean size (0.88 eV without RPBE)", "signs": "differ, but only by RPBE's"}, "clean": {"rev-vdW-DF2": -4.14, "r²SCAN+rVV10": -4.71, "optB88-vdW": -3.92, "RPBE": -1.19}}, "rise_of_the_top_from_the_clean_face_eV": {"rev-vdW-DF2": 1.83, "r²SCAN+rVV10": 1.81, "optB88-vdW": 1.9, "RPBE": 3.16, "range": "1.35 eV, 62% of their mean size (0.09 eV without RPBE)", "signs": "agree"}, "rates": {"about": "By transition-state theory, at kT/h over the highest in free energy of the top and the two sides, with no tunnelling, diffusion or count of equivalent paths. Where two fragments meet, a constant is per site, and is to be multiplied by both coverages. The adsorbate's atoms vibrate harmonically on a rigid slab, with imaginary modes and those under 50 cm⁻¹ raised to that, which understates the entropy of what is loosely bound. They leave out the layer's own vibrations and the entropy of its arrangements. The products apart have no energy here, so no rise to them is counted.", "°C": [200, 300, 400], "forward": {"rev-vdW-DF2_zero_point_change_to_the_top_eV": -0.17, "rev-vdW-DF2_prefactor_over_the_top_at_300_°C_per_s": "2.1e+12", "log10_rate_constant_per_s": {"rev-vdW-DF2": [-14.8, -10.0, -6.7], "r²SCAN+rVV10": [-14.8, -10.0, -6.7], "optB88-vdW": [-17.2, -12.0, -8.3], "RPBE": [-21.8, -15.8, -11.6], "range": [7.0, 5.8, 4.9], "range_without_RPBE": [2.4, 2.0, 1.6]}}, "from_the_gas": {"about": "Of an ideal gas that is trapped at every collision, and then either leaves or takes this step, on 15 sites a nm². It assumes a free way to where the path begins, which may be a ready hole in the layer, so the real chance may be orders of magnitude lower.", "collisions_per_site_and_s_at_10_Pa": [5100.0, 4700.0, 4300.0], "log10_chance_per_collision_if_the_way_in_is_free": {"rev-vdW-DF2": [0.0, 0.0, 0.0], "r²SCAN+rVV10": [0.0, 0.0, 0.0], "optB88-vdW": [0.0, 0.0, 0.0], "RPBE": [-28.9, -25.5, -23.0], "range": [28.9, 25.5, 23.0], "range_without_RPBE": [0.0, 0.0, 0.0]}}}, "in_rev-vdW-DF2": {"apart": {"MoCp(CO)2(NO)*": "Mo to 3 Mo; C to 3 Mo (×2); O to 1 Mo; O to 2 Mo (×2); N to 3 Mo"}, "along_the_path": {"before": {"eV_against_the_top_on_the_structures_mesh": -1.5, "parting_C4–H5_Å": 1.09, "bonded": "Mo to 3 Mo; C to 3 Mo (×2); O to 2 Mo (×2); N to 2 Mo"}, "top": {"eV_against_the_top_on_the_structures_mesh": 0.0, "parting_C4–H5_Å": 1.64, "bonded": "Mo to 3 Mo; C to 1 Mo; H to 2 Mo; C to 3 Mo; O to 3 Mo; C to 2 Mo; N to 2 Mo; O to 2 Mo"}, "after": {"eV_against_the_top_on_the_structures_mesh": -0.19, "parting_C4–H5_Å": 2.18, "bonded": "Mo to 3 Mo; C to 1 Mo; H to 3 Mo; C to 3 Mo; O to 3 Mo; C to 2 Mo; N to 2 Mo; O to 2 Mo"}}, "at_the_top": {"bonds_to_the_slab_Å": {"Mo1–Mo(s)": [2.83, 2.89, 3.06], "C4–Mo(s)": [2.3], "H5–Mo(s)": [1.84, 2.06], "C12–Mo(s)": [2.14, 2.24, 2.31], "O13–Mo(s)": [2.16, 2.23, 2.29], "C14–Mo(s)": [2.14, 2.14], "N16–Mo(s)": [2.07, 2.09], "O17–Mo(s)": [2.09, 2.19]}, "own_bonds_Å": {"Mo1–C2": 2.27, "Mo1–C4": 2.15, "C2–C4": 1.44, "Mo1–C6": 2.31, "C4–C6": 1.45, "Mo1–C8": 2.41, "C6–C8": 1.42, "Mo1–C10": 2.4, "C2–C10": 1.42, "C8–C10": 1.42, "Mo1–C12": 2.01, "C12–O13": 1.37, "Mo1–C14": 2.48, "Mo1–O15": 2.16, "C14–O15": 1.25, "Mo1–N16": 2.05, "N16–O17": 1.41}, "bader_charge_e": -2.51, "bader_charges_e": {"Mo1": 1.47, "C2": -0.11, "C4": -0.34, "C6": -0.09, "C8": -0.1, "C10": -0.11, "C12": -0.25, "O13": -1.09, "C14": 0.25, "O15": -1.09, "N16": -0.65, "O17": -0.66}, "work_function_eV": {"the_layer_alone": 6.41, "with_it": 5.78}, "wavenumbers_cm-1": "817i 93 115 131 157 177 187 216 243 275 299 340 355 362 382 398 426 435 454 471 480 498 509 582 610 621 675 690 794 815 819 845 850 890 927 988 999 1038 1057 1105 1181 1283 1330 1389 1401 1419 1477 3135 3147 3167 3181", "to_the_nearest_spectators_Å": ["C14–C(l) 2.44", "H3–O(l) 2.46", "N16–C(l) 2.52"], "structure_Å": "Mo1 0.00 0.00 2.30; C2 -0.34 -2.11 3.05; H3 -1.13 -2.71 2.61; C4 0.98 -1.91 2.50; H5 1.25 -3.01 1.31; C6 1.68 -1.08 3.47; H7 2.71 -0.75 3.41; C8 0.76 -0.70 4.48; H9 0.98 -0.02 5.30; C10 -0.49 -1.34 4.24; H11 -1.39 -1.26 4.83; C12 1.68 0.44 1.29; O13 2.87 -0.25 1.25; C14 -0.35 2.31 1.48; O15 -0.34 2.09 2.71; N16 -1.86 -0.04 1.44; O17 -2.64 -1.20 1.53; Mo(s) -1.34 -1.31 -0.11; Mo(s) 1.24 -1.50 0.25; Mo(s) 0.45 1.30 -0.23; Mo(s) 2.24 -3.90 -0.26; Mo(s) 3.13 1.38 -0.25; Mo(s) 4.03 -1.27 -0.25; Mo(s) -0.54 3.83 -0.01; Mo(s) -2.41 1.32 -0.05; Mo(s) -4.15 -1.21 -0.07; C(l) -1.19 4.59 1.76; O(l) -0.75 -5.14 2.54; C(l) -3.28 2.04 1.65"}}, "doubts": ["The barrier to getting through the layer from the gas has no estimate here, and may be what limits this step.", "Some of these results are doubtful; see the notes after them."], "notes_on_the_results": {"doubts": ["In rev-vdW-DF2 1 of 4 starts of MoCp(CO)2(NO)* didn't stay as they were. The lowest of those became MoCpN(CO)2* + O*, 2.88 eV below the given state, which may be short-lived.", "In rev-vdW-DF2 2 of 4 starts of MoCp(CO)2(NO)* on the clean face didn't stay as they were. The lowest of those became MoCpN(CO)2* + O*, 3.82 eV below the given state, which may be short-lived.", "On PET-MAD 39 of 112 starts of MoCp(CO)2(NO)* on the clean face broke up, so it may split as it lands. Its state is only the lowest that stayed whole."]}, "run_times": ["a search for a fragment's layers with the learned potential PET-MAD (166 atoms): 9,360 s on 16 vCPUs (AMD EPYC).", "anneals by molecular dynamics, and relaxations with a learned potential, and not DFT (132 atoms): 78 s on one shared H100.", "relaxations with a learned potential, and not DFT (132 atoms): 2 s on one shared H100.", "rev-vdW-DF2 relaxation of a slab in our DFT code, 5 runs (132 atoms): 332 to 587 s each on 16 vCPUs (AMD EPYC, Intel Xeon).", "rev-vdW-DF2 single point on a slab in our DFT code, with a search for lower electronic states, 3 runs (132 atoms): 94 to 720 s each on 16 vCPUs (AMD EPYC).", "a search for a fragment's poses with the learned potential PET-MAD (117 atoms): 1,291 s on 16 vCPUs (AMD EPYC).", "a search for a step's saddles with the learned potential PET-MAD, 2 runs (117 to 149 atoms): 2,577 to 5,960 s each on 16 vCPUs (AMD EPYC, Intel Xeon).", "a search for a fragment's poses among spectators with the learned potential PET-MAD (149 atoms): 2,604 s on 16 vCPUs (Intel Xeon).", "rev-vdW-DF2 search for a saddle and its ends in our DFT code, with the learned potential PET-MAD choosing the steps (149 atoms): 4,190 s on 16 vCPUs (Intel Xeon).", "r²SCAN+rVV10 single point on a slab in our DFT code, with a search for lower electronic states, 2 runs (132 to 149 atoms): 402 to 683 s each on 16 vCPUs (AMD EPYC, Intel Xeon).", "optB88-vdW single point on a slab in our DFT code, with a search for lower electronic states, 2 runs (132 to 149 atoms): 175 to 231 s each on 16 vCPUs (Intel Xeon).", "RPBE single point on a slab in our DFT code, with a search for lower electronic states, 2 runs (132 to 149 atoms): 110 to 113 s each on 16 vCPUs (AMD EPYC).", "a run of our DFT code that needed more memory (149 atoms): 326 s on 16 vCPUs (AMD EPYC).", "rev-vdW-DF2 single point on a slab in our DFT code, with a search for lower electronic states (149 atoms): 399 s on 32 vCPUs (Intel Xeon).", "rev-vdW-DF2 force constants of an adsorbate by finite differences in our DFT code, 3 runs (149 atoms): 1,866 to 5,041 s each on 16 vCPUs (Intel Xeon)."]}